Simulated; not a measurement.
{"formula": "HfNF", "space_group": "R-3m", "property": "effective masses", "method": {"name": "r²SCAN without spin–orbit coupling or phonons, as the bare bands' conductivity masses, averaged over each edge's carriers at 300 K", "program": "The DFT code and BoltzTraP2 26.3.1", "known_error": "In our tests against HSE06 with spin–orbit coupling, r²SCAN's mean masses were 8% off for the electrons of 12 semiconductors and 13% off for the holes of nine, which were mostly too light."}, "notes": ["A carrier's mass is the harmonic mean over directions.", "The distance to the next band is the least at one k-point, among the states within 0.1 eV of the edge.", "Values are capped at 50 mₑ. A heavier mass is only rough, and the interpolation's noise can make it far too light.", "Coordinates of k are in the reciprocal axes of the conventional cell.", "The remaining notes are on the crystal's structure and ground state.", "The gap in r²SCAN is typically 20 to 30% too narrow, by our tests."], "structure": {"cell": {"a": 3.622, "c": 18.231}, "sites": [["Hf", "6c", 0, 0, 0.2362], ["N", "6c", 0, 0, 0.1193], ["F", "6c", 0, 0, 0.3662]], "relaxed_in": "r²SCAN", "starting_structure": "a calculated one from the Alexandria database"}, "values": {"electron_mass_mₑ": 0.96, "electron_masses_by_direction_mₑ": {"in the ab plane": 0.64, "along c": "over 50"}, "electron_density_of_states_mass_mₑ": 4.3, "effective_density_of_conduction_states_at_300_K_per_cm3": 2.2e+20, "conduction_bottom_at": "near k = (0.33, 0.33, 0)", "distance_to_the_next_conduction_band_eV": 1.67, "hole_mass_mₑ": 1.4, "hole_masses_by_direction_mₑ": {"in the ab plane": 0.94, "along c": "over 50"}, "hole_density_of_states_mass_mₑ": 5.6, "effective_density_of_valence_states_at_300_K_per_cm3": 3.3e+20, "valence_top_at": "near k = (0.33, 0.33, 0)", "distance_to_the_next_valence_band_eV": 0.97}, "ground_state": {"method": "r²SCAN", "program": "dft", "energy_above_hull_meV_per_atom": 51, "magnetic_order": "none"}, "notes_on_the_results": {"notes": ["Electrons, whose edge lies at a point near k = (0.33, 0.33, 0): 0.64 mₑ in the ab plane and 920 along c, with a harmonic mean of 0.96. Their density-of-states mass, with all bands and valleys, is 4.32 mₑ. At the edge's own wavevector, the next band lies 1.72 eV higher. Among the states within 0.1 eV of the edge, that vertical distance falls to about 1.67 eV.", "Holes, whose edge lies at a point near k = (0.33, 0.33, 0): 0.94 mₑ in the ab plane and 120 along c, with a harmonic mean of 1.40. Their density-of-states mass, with all bands and valleys, is 5.56 mₑ. At the edge's own wavevector, the next band lies 1.27 eV lower. Among the states within 0.1 eV of the edge, that vertical distance falls to about 0.97 eV.", "The remaining notes are on the crystal's structure and ground state.", "The crystal lies 51 meV per atom above another structure of this formula, one built by analogy with a form of ZrNF, in space group P2_1/c."]}, "run_times": {"this_property": ["r²SCAN single point with band energies, 6 runs (6 atoms, 196 k-points): from 4 s (bands at 2 k-points) to 9 s (bands at 320 k-points) on 4 vCPUs (AMD EPYC), summing to 41 s.", "BoltzTraP2, band interpolation and Boltzmann transport (6 atoms, 2 bands, 479 irreducible k-points): 6 s on 4 vCPUs (AMD EPYC).", "Together these used 3.1 vCPU-minutes."]}}